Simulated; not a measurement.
{"formula": "LaTaO4", "space_group": "Cmc2_1", "property": "surface energy and band edges", "of": {"face": "(1 0 0)", "termination": "LaTaO4, with LaTaO4 at 1.98 Å beneath it as cut"}, "method": {"name": "r²SCAN on a slab, with HSE06 for the band edges that are marked so", "program": "dft", "known_error": "In our tests on ten faces, ionisation energies were on average 0.4 eV off in HSE06 and 0.8 in r²SCAN, and up to 1.1 and 1.7 too low (MgO), and seven faces' affinities 0.3 and 0.4 eV off on average, and up to 0.9 and 1.2; the surface energy is untested."}, "notes": ["The band edges are the crystal's own, and leave out the face's states in the gap.", "The cut breaks 14.4 La–O (2.45 to 2.93 Å) and 4.8 Ta–O (1.98 Å) bonds per nm², for the two new faces together.", "The slab is bare and stoichiometric. A learned potential (PET-OMat) chose its cut and starting positions, from which r²SCAN relaxed it, with its middle held. A reconstruction may have been missed.", "The values leave out spin–orbit coupling.", "The remaining notes are on the crystal's structure and ground state.", "In a wide-gap oxide of Ti, V, Nb, Ta, Mo or W, the gap in r²SCAN is typically 0 to 15% below the measured edge of absorption, by our tests."], "caution": "Some of these results are doubtful; see the notes after them.", "values": {"surface_energy_J_per_m2": 1.18, "ionisation_energy_eV": 6.13, "electron_affinity_eV": 2.25, "ionisation_energy_hse06_eV": 6.82, "electron_affinity_hse06_eV": 1.88, "gap_at_face_eV": 3.43, "filled_surface_states_above_valence_top_eV": 0.45, "tensile_surface_stress_averaged_over_directions_N_per_m": 0.5, "outer_atoms_move_out_from_slab_middle_A": {"O": {"least": -0.08, "greatest": 0.42}, "La": -0.16, "Ta": -0.12}}, "structure": {"cell": {"a": 3.952, "b": 14.714, "c": 5.648}, "sites": [["La", "4a", 0, 0.1712, 0], ["Ta", "4a", 0, 0.4149, 0.047], ["O", "4a", 0, 0.0865, 0.5798], ["O", "4a", 0, 0.301, 0.2534], ["O", "4a", 0, 0.3368, 0.78], ["O", "4a", 0, 0.4693, 0.3898]], "relaxed_in": "r²SCAN", "starting_structure": "a measured one from the Crystallography Open Database", "slab": {"atoms": 108, "thickness_A": 17.8, "surface_cell": {"a": 5.65, "b": 14.71, "gamma": 90.0}}}, "ground_state": {"method": "r²SCAN", "program": "dft", "energy_above_hull_meV_per_atom": 0, "magnetic_order": "none"}, "notes_on_the_results": {"notes": ["The surface stress isn't converged with thickness: a thinner slab gives 0.8 N/m."]}, "run_times": {"this_property": ["The learned potential PET-OMat, first guess at the structure, which DFT may not use (12 atoms): 12 s on 4 vCPUs (Intel Xeon).", "The learned potential PET-OMat, screening and relaxations of candidate slabs, 4 runs (at most 128 atoms): from 61 s (1 face) to 10 min (14 faces) on 16 vCPUs, summing to 15 min.", "r²SCAN relaxation in a fixed cell, 6 runs (cell with vacuum): from 73 s (24 atoms, 15 k-points, 6 steps) to 29 min (108 atoms, 6 k-points, 9 steps) on 16 vCPUs (AMD EPYC), summing to 58 min.", "r²SCAN single point, 10 runs: from 8 s (12 atoms, 84 k-points) to 1.7 min (72 atoms, 3 k-points, cell with vacuum) on 4 vCPUs, summing to 6.4 min.", "r²SCAN single point, 9 runs: from 32 s (12 atoms, 1,260 k-points) to 18 min (60 atoms, 84 k-points, cell with vacuum) on 16 vCPUs (AMD EPYC), summing to 41 min.", "r²SCAN single point (120 atoms, 42 k-points, cell with vacuum): 27 min on 32 vCPUs (AMD EPYC).", "r²SCAN single point with band energies, 3 runs (cell with vacuum): from 2.0 min (36 atoms, 24 k-points, bands at 33 k-points) to 22 min (108 atoms, 8 k-points, bands at 18 k-points) on 16 vCPUs (AMD EPYC), summing to 27 min.", "r²SCAN single point with band energies, 2 runs (12 atoms, bands at 1 k-point): 6 s (36 k-points) and 7 s (48 k-points) on 4 vCPUs (AMD EPYC).", "HSE06 single point with band energies (12 atoms, 36 k-points, bands at 4 k-points): 56 s on 16 vCPUs (Intel Xeon).", "HSE06 single point, 3 runs (cell with vacuum): from 3.9 min (24 atoms, 12 k-points) to 16 min (72 atoms, 3 k-points) on 16 vCPUs (AMD EPYC), summing to 31 min.", "Together these used 61 vCPU-hours.", "These runs were for 5 cuts of its faces together."]}}